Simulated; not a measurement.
{"formula": "VSbSe3", "space_group": "Pnma", "property": "effective masses", "method": {"name": "r²SCAN+rVV10 without spin–orbit coupling or phonons, as the bare bands' conductivity masses, averaged over each edge's carriers at 300 K", "program": "The DFT code and BoltzTraP2 26.3.1", "known_error": "We have no test on magnets, whose masses depend strongly on the functional."}, "notes": ["A carrier's mass is the harmonic mean over directions.", "The distance to the next band is the least at one k-point, among the states within 0.1 eV of the edge.", "A density-of-states mass is that of one band with both spins which would hold as many carriers.", "Spin–orbit coupling on its heavy atoms can change the masses markedly.", "The moments are held in their order, which a real crystal may have lost at 300 K. Another order, even of nearly the same energy, can halve or double a heavy mass.", "The remaining notes are on the crystal's structure and ground state.", "Without a U, the gap in r²SCAN+rVV10 of a compound with moments on an open d shell can be several times too narrow.", "r²SCAN+rVV10 can choose the wrong magnetic order, or give one to a crystal that really has none."], "caution": "Some of these results are doubtful; see the notes after them.", "values": {"electron_mass_mₑ": 1.4, "electron_masses_by_direction_mₑ": {"along c": 1.2, "along b": 1.3, "along a": 2.2}, "electron_density_of_states_mass_mₑ": 1.3, "effective_density_of_conduction_states_at_300_K_per_cm3": 3.6e+19, "conduction_bottom_at": "Γ", "distance_to_the_next_conduction_band_of_its_spin_eV": 0.0, "distance_to_the_conduction_bottom_of_the_other_spin_eV": 0.34, "hole_mass_mₑ": 1.0, "hole_masses_by_direction_mₑ": {"along c": 0.8, "along b": 0.86, "along a": 2.1}, "hole_density_of_states_mass_mₑ": 0.62, "effective_density_of_valence_states_at_300_K_per_cm3": 1.2e+19, "valence_top_at": "Γ", "distance_to_the_next_valence_band_of_its_spin_eV": 0.09, "distance_to_the_valence_top_of_the_other_spin_eV": 0.39}, "structure": {"cell": {"a": 8.82, "b": 3.808, "c": 14.152}, "sites": [["V", "4c", 0.1309, 0.25, 0.0388], ["Sb", "4c", 0.0265, 0.25, 0.6478], ["Se", "4c", 0.0163, 0.25, 0.8838], ["Se", "4c", 0.1773, 0.25, 0.4875], ["Se", "4c", 0.281, 0.25, 0.201]], "relaxed_in": "r²SCAN+rVV10", "starting_structure": "a calculated one from the Alexandria database"}, "ground_state": {"method": "r²SCAN+rVV10", "program": "dft", "energy_above_hull_meV_per_atom": 0, "magnetic_order": "ferromagnetic"}, "notes_on_the_results": {"notes": ["The real crystal may be a metal, without these band edges."]}, "run_times": {"this_property": ["r²SCAN+rVV10 single point with band energies, 7 runs (20 atoms, 96 k-points, spin-polarised): from 23 s (bands at 1 k-point) to 1.9 min (bands at 320 k-points) on 16 vCPUs (AMD EPYC), summing to 7.6 min.", "BoltzTraP2, band interpolation and Boltzmann transport (20 atoms, 16 bands, 502 irreducible k-points): 26 s on 4 vCPUs (AMD EPYC).", "Together these used 2.1 vCPU-hours."]}}